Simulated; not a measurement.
{"formula": "Ti2MnFeIr2Al2", "space_group": "P-4m2", "property": "Mössbauer parameters", "of": {"nucleus": "193Ir"}, "method": {"name": "r²SCAN", "program": "dft", "known_error": "These runs use the DFT code's usual PAW data, as the ground state did."}, "notes": ["The hyperfine field rests on the calculated magnetic order, leaves out its orbital and dipolar parts, which can be as large, and isn't given as a value. It has hardly been tested at this nucleus, and may be several times off.", "Spin–orbit coupling is left out, which can move the gradients at and beside Ir. In our tests it moved some heavy elements' by next to nothing, and Bi's in Bi₂Se₃ by over half.", "The gradients are those of the magnetic state, whose order, uneven filling of the orbitals or slight distortion can give a site a gradient or an asymmetry that the structure's symmetry forbids.", "The remaining notes are on the crystal's structure and ground state.", "r²SCAN puts the magnetic metals Cr, Fe and Co too low in energy beside many of their compounds, so one that has been made can seem unstable, most of all where that element is among its competing phases.", "r²SCAN can give a metal moments that are too large, or that the real one lacks, and can choose the wrong order."], "caution": "Some of these results are doubtful; see the notes after them.", "structure": {"cell": {"a": 4.242, "c": 6.193}, "sites": [["Ti", "2g", 0, 0.5, 0.2629], ["Mn", "1a", 0, 0, 0], ["Fe", "1c", 0.5, 0.5, 0.5], ["Ir", "1b", 0.5, 0.5, 0], ["Ir", "1d", 0, 0, 0.5], ["Al", "2g", 0, 0.5, 0.7423]], "relaxed_in": "r²SCAN", "starting_structure": "a calculated one from the Open Quantum Materials Database"}, "values": {"sites": {"Ir1": {"isomer_shift_mm_per_s": 0.82, "quadrupole_splitting_mm_per_s": 0.3, "Vzz_1e21_V_per_m2": 1.94, "asymmetry": 0, "Vzz_axis": "along c", "contact_hyperfine_field_T": null}, "Ir2": {"isomer_shift_mm_per_s": 1.36, "quadrupole_splitting_mm_per_s": 0.57, "Vzz_1e21_V_per_m2": 3.69, "asymmetry": 0, "Vzz_axis": "along c", "contact_hyperfine_field_T": null}}, "mean_isomer_shift_mm_per_s": 1.09}, "ground_state": {"method": "r²SCAN", "program": "dft", "energy_above_hull_meV_per_atom": 18, "magnetic_order": "ferrimagnetic"}, "notes_on_the_results": {"notes": ["The parameters are for atoms at rest. Velocities are for the γ ray of 73 keV. The splitting has the sign of eQVzz, for the ground level's tabulated quadrupole moment Q of +751 mb (Stone, IAEA, INDC(NDS)-0833, 2021). A site's number counts its element's sites in the structure's order.", "At Ir1, a coarser mesh of k-points changes the quadrupole splitting by 0.02 mm/s.", "At Ir1 the calculation gives a contact hyperfine field of −24.4 T, counted as positive along the crystal's net spin moment.", "At Ir2 the calculation gives a contact hyperfine field of +9.8 T, counted as positive along the crystal's net spin moment.", "By Löwdin's projections in the DFT code, Ir1's d orbitals hold 8.09 electrons, and dxy + dx²−y² − (dxz + dyz)/2 − dz² is +0.01, with z along the axis of Vzz; Ir2's d orbitals hold 8.04 electrons, and dxy + dx²−y² − (dxz + dyz)/2 − dz² is −0.03, with z along the axis of Vzz. These counts move charge from anions to cations, so they compare only between sites with like neighbours, and to about 0.03 electron. A positive imbalance makes Vzz more positive, but uneven p orbitals, which aren't counted, often outweigh it.", "The isomer shift is against Ir metal, from the density at the nucleus by a straight line that is fitted to the measured shifts of 7 sites. So few sites make the known error itself unsure, and five of them are complex ions, which we calculated in salts of our own choice."]}, "run_times": {"this_property": ["r²SCAN single point with electric field gradients (8 atoms, 3,528 k-points, spin-polarised): 7.8 min on 4 vCPUs (Intel Xeon).", "r²SCAN single point with electric field gradients on a coarser k-mesh as a check (8 atoms, 1,694 k-points, spin-polarised): 2.5 min on 4 vCPUs (Intel Xeon).", "r²SCAN single point (8 atoms, 810 k-points, spin-polarised): 2.4 min on 4 vCPUs (AMD EPYC).", "Together these used 51 vCPU-minutes."]}}